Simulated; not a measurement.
{"formula": "Ag3TiF7", "space_group": "R3m", "property": "Seebeck coefficient against doping and temperature", "of": {"carriers": "electrons"}, "method": {"name": "Boltzmann equation at a constant relaxation time, on r²SCAN's bands with spin–orbit coupling", "program": "The DFT code and BoltzTraP2 26.3.1", "known_error": "In our only tests with gaps over 1 eV in r²SCAN, on three oxides and TiCoSb, whose gaps reach 2.2 eV, it fell short of all 14 measured coefficients, typically by a third."}, "notes": ["BoltzTraP2 interpolated the bands from 56 k-points that symmetry leaves distinct, and misses further points near the edges by about 2 meV.", "Each mass is that of one parabolic band with as many electrons and the same conductivity or Seebeck coefficient.", "The values without an axis are for grains of all orientations side by side.", "While one sign of carrier conducts, the coefficient depends on how the relaxation time changes with energy, and not on its length. The second set of values has scattering in proportion to the density of states, which in doped crystals missed measurements by more, nearly always falling short, and sometimes had the wrong sign.", "The highest power factor is sought among the dopings of 10¹⁷ to 10²¹ per cm³ that give the coefficient the carriers' own sign, and leave the Fermi level within 0.5 eV of the gap.", "Doping only moves the Fermi level in the static crystal's bands, which is crude at 10²¹ per cm³. Phonon drag and polarons are left out, and whether the crystal can be so doped or so heated isn't calculated.", "The remaining notes are on the crystal's structure and ground state.", "r²SCAN puts Cu's and Ag's filled d levels too high, so such a compound's gap is typically 1 to 2 eV too narrow, and can close."], "structure": {"cell": {"a": 7.198, "c": 9.718}, "sites": [["Ag", "9b", 0.1387, 0.8613, 0], ["Ti", "3a", 0, 0, 0.6222], ["F", "3a", 0, 0, 0.4251], ["F", "9b", 0.1188, 0.8812, 0.7574], ["F", "9b", 0.1834, 0.8166, 0.2424]], "relaxed_in": "r²SCAN", "starting_structure": "a calculated one from the Alexandria database"}, "values": {"net_doping_per_cm3": [1e+18, 1e+19, 1e+20, 1e+21], "seebeck_coefficient_microvolt_per_K": {"300 K": [-449, -255, -94, -20], "600 K": [-540, -343, -160, -41], "900 K": [-594, -396, -206, -63]}, "seebeck_coefficient_with_scattering_by_density_of_states_microvolt_per_K": {"300 K": [-397, -207, -61, 9], "600 K": [-486, -290, -112, 12], "900 K": [-536, -339, -150, 3]}, "seebeck_coefficient_by_axis_microvolt_per_K": {"a": {"300 K": [-449, -255, -94, -18], "600 K": [-539, -342, -159, -39], "900 K": [-592, -395, -205, -62]}, "c": {"300 K": [-449, -255, -94, -22], "600 K": [-541, -344, -162, -43], "900 K": [-596, -398, -209, -64]}}, "conductivity_over_relaxation_time_1e18_per_ohm_m_s": {"300 K": [0.039, 0.39, 3.7, 24], "600 K": [0.037, 0.36, 3.5, 23], "900 K": [0.033, 0.33, 3.2, 21]}, "conductivity_over_relaxation_time_by_axis_1e18_per_ohm_m_s": {"a": {"300 K": [0.034, 0.34, 3.2, 20], "600 K": [0.032, 0.32, 3.0, 19], "900 K": [0.029, 0.29, 2.7, 17]}, "c": {"300 K": [0.049, 0.48, 4.6, 32], "600 K": [0.046, 0.46, 4.4, 31], "900 K": [0.042, 0.42, 4.0, 27]}}, "fermi_level_above_the_conduction_band_bottom_eV": {"300 K": [-0.07, 0.0, 0.1, 0.42], "600 K": [-0.2, -0.07, 0.08, 0.4], "900 K": [-0.35, -0.17, 0.04, 0.37]}, "conductivity_mass_in_electron_masses": {"300 K": [0.72, 0.73, 0.77, 1.2], "600 K": [0.77, 0.78, 0.81, 1.2], "900 K": [0.84, 0.85, 0.89, 1.4]}, "seebeck_mass_in_electron_masses": {"300 K": [0.71, 0.71, 0.72, 0.66], "600 K": [0.72, 0.72, 0.72, 0.68], "900 K": [0.72, 0.72, 0.73, 0.72]}, "highest_power_factor_over_relaxation_time_1e10_W_per_m_K2_s": {"300 K": 3.4, "600 K": 9.0, "900 K": 15}, "doping_at_that_power_factor_per_cm3": {"300 K": 5e+19, "600 K": 1e+20, "900 K": 2e+20}, "seebeck_coefficient_at_that_power_factor_microvolt_per_K": {"300 K": -132, "600 K": -144, "900 K": -155}, "gap_of_these_bands_eV": 1.89}, "ground_state": {"method": "r²SCAN", "program": "dft", "energy_above_hull_meV_per_atom": 31, "magnetic_order": "none"}, "notes_on_the_results": {"notes": ["The bands have a gap of 1.89 eV, against a gap of 1.96 eV without spin–orbit coupling.", "Within 0.3 eV of their bottom, the conduction bands have minima at Γ (one valley)."]}, "run_times": {"this_property": ["r²SCAN+SOC single point with band energies, 2 runs (11 atoms, 80 k-points): 10 s (bands at 44 k-points) and 16 s (bands at 52 k-points) on 16 vCPUs (Intel Xeon).", "BoltzTraP2, band interpolation and Boltzmann transport (11 atoms, 28 bands, 56 irreducible k-points): 9 s on 4 vCPUs (AMD EPYC).", "BoltzTraP2, band interpolation and search for valleys (11 atoms, 28 bands, 56 irreducible k-points): 2 s on 4 vCPUs (AMD EPYC).", "Together these used 7.7 vCPU-minutes."]}}